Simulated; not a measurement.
{"material": "amorphous SiO₂/largely crystalline HfO₂ with an oxide layer of 50% Al and 50% Ti, at 3.6×10¹⁴ cations/cm²", "family": "thinner and thicker dipole layers between amorphous silica and largely crystalline hafnia", "design": {"dopant": "Al", "codopant": "Ti", "share": 50, "cations": 4}, "added_cations_1e14_per_cm2": {"Al": 1.81, "Ti": 1.81}, "method": "Learned potentials made this structure. NEP89 quenched the two films, and PET-MAD relaxed them, and then, with every mass set to 25 u, melted the middle of the stack at 5000 K, held it at 3200 K for 4.5 ps, cooled it to 1400 K in 9 ps and then to 100 K, and relaxed it. r²SCAN at 500 eV (PAW, Γ point, dipole correction) then relaxed it for up to 12 steps, towards 0.12 eV/Å. Atoms tagged 0 stayed where the potentials put them, and those tagged 2 moved as one body. The undoped stacks' and crystalline oxides' values were calculated beforehand in the DFT code, with the same PAW files. A threshold shift is the vacuum step of a blank, which is the same stack with a layer of HfO₂, less this stack's. The blank's layer has as many cations as this one. What HSE06 adds to the blank is taken from a blank with eight. No cell was tested for whether bonds still join the silica to the hafnia.", "check_against_measurements": "At this dose the method failed its check. With La, Al and Y, mean shifts from the blank were 0.165 V off, where predicting no shift gives 0.166, though the three came out in the measured order. From the stack with no layer, which wasn't the check's zero, they were 0.05 V off. The measured values were interpolated or scaled from other doses, and the other elements and quantities are unchecked at this one. Measured with Al alone, in other stacks: +40 mV for each 10¹⁴/cm² (Suarez-Segovia et al., IEEE Electron Device Letters), and +0.12 V for 0.56 nm of its oxide (Zheng et al., IEEE Transactions on Electron Devices, 2022). Measured with Ti alone, in other stacks: about +0.25 V for 1 nm of its oxide (Maeng et al., Applied Physics Letters 96, 082905, 2010).", "limits": "There is no silicon channel, gate metal or fixed charge, and the layer was put at the interface by hand. The potentials have no explicit long-range electrostatics. PET-MAD's energies favour large dipoles more than r²SCAN's do, so it probably exaggerates differences between layers. The slab's free faces can set its gap. The melt's height is fixed by an assumed volume for each oxide, which the added thickness mostly repeats.", "note": "This is one small glass. Its step scatters from glass to glass by 0.6 to 1.2 V, depending on the layer, so only the mean of many is a prediction. A state's shares are as the DFT code divides it among the atoms, and another division would give other shares.", "zero_of_the_shifts": "The blank only adds HfO₂ to HfO₂, which should shift nothing, yet its vacuum step lies 0.21 ± 0.05 V from that of the stack with no layer, for an unknown cause. So the zero of these shifts is unsure by about that much, and those from the blank were mostly more negative than the measured ones.", "threshold_shift_of_all_cells_V": {"mean": 0.027, "standard_error": 0.071, "cells": 127, "mean_from_the_stack_with_no_layer": 0.244}, "r2SCAN": {"vacuum_step_hafnia_less_silica_eV": -1.005, "slab_gap_eV": 3.167, "highest_filled_state_shares": {"O": 0.94, "Si": 0.01, "Hf": 0.04, "Al": 0.01, "Ti": 0.0}, "lowest_empty_state_shares": {"O": 0.2, "Si": 0.01, "Hf": 0.03, "Al": 0.0, "Ti": 0.76}, "threshold_shift_V": -0.863, "largest_force_left_eV_per_angstrom": 0.388, "dopants": {"Al": {"effective_coordination_number": 3.77, "oxygen_bond_angstrom": 1.755, "share_of_its_oxygens_on_Si": 0.38, "share_of_its_oxygens_on_Hf": 0.62}, "Ti": {"effective_coordination_number": 4.39, "oxygen_bond_angstrom": 1.923, "share_of_its_oxygens_on_Si": 0.22, "share_of_its_oxygens_on_Hf": 0.78}}, "Si_O_Si_bridges": 45, "oxygens_on_one_Si": 6, "O_O_bonds": 0}, "structure_from_the_learned_potentials": {"cell_angstrom": [10.5, 10.5, 28.0], "elements": "O O O O Si O O Si Si Si O O Si O O O O Si Si O O O O O Si Si O Si O O O O O Si Si Si O Si Si Si Si O O O O O O Si O O O O O O O O O O Si Si Si O O Si O O Si O O O Si O O O Hf O O Hf O O O Hf O O Hf O Hf Hf O O O O Hf Hf Hf O O O Hf Hf O O O O O O O Hf Hf Hf Hf O O Hf Hf O O O O Hf O O Hf Hf O Hf O Hf O O O Hf O O O O O O Hf O O O O O O Al O Ti O O O Al Ti O O", "tags": "01001011111001110110111010011010100000000111001001101010000100000110111021211212122221222112111221122222221111111222111112112112121212122222121111111111111", "positions_angstrom": [[6.782, 2.084, 7.68], [9.029, 8.232, 10.954], [2.41, 1.189, 8.477], [6.141, 0.869, 5.44], [1.286, 6.459, 12.478], [6.708, 7.78, 6.708], [5.947, 0.114, 12.45], [9.374, 1.047, 12.13], [0.173, 5.232, 9.973], [6.664, 0.981, 13.666], [2.461, 3.524, 12.211], [4.824, 8.987, 5.561], [7.979, 6.825, 7.126], [4.558, 2.087, 12.009], [4.558, 6.143, 10.141], [1.212, 6.254, 10.827], [10.348, 5.186, 8.362], [2.545, 0.378, 9.884], [8.35, 7.036, 10.08], [9.706, 1.882, 8.082], [1.73, 1.32, 10.918], [8.366, 7.721, 13.472], [9.187, 5.696, 10.444], [5.014, 4.557, 7.877], [5.171, 0.82, 11.243], [10.426, 5.354, 6.746], [1.465, 5.712, 6.294], [1.192, 2.736, 11.507], [2.02, 9.38, 9.574], [2.702, 5.34, 8.572], [0.552, 3.709, 10.391], [10.083, 3.88, 6.19], [10.494, 2.235, 12.541], [9.359, 0.531, 8.916], [7.016, 2.098, 6.067], [4.957, 0.007, 6.168], [5.346, 5.989, 5.618], [6.513, 0.741, 8.537], [1.21, 9.049, 8.2], [5.143, 7.518, 6.228], [9.977, 2.309, 6.536], [6.897, 6.649, 10.752], [9.718, 10.05, 12.632], [3.551, 7.106, 16.326], [9.336, 6.486, 6.251], [7.905, 10.429, 8.555], [3.973, 0.025, 10.54], [2.366, 6.455, 7.445], [0.948, 1.643, 6.201], [5.917, 2.316, 14.247], [6.166, 1.2, 10.034], [7.331, 5.355, 7.316], [0.424, 7.826, 12.979], [8.602, 1.874, 5.727], [3.907, 3.551, 10.022], [1.222, 7.476, 7.99], [6.362, 3.542, 5.667], [3.753, 7.246, 7.091], [2.174, 0.802, 6.881], [5.494, 6.173, 11.489], [5.979, 4.816, 6.596], [10.334, 9.829, 8.475], [5.356, 10.391, 7.766], [4.13, 4.898, 9.193], [1.809, 9.721, 6.853], [2.663, 6.635, 13.339], [4.002, 3.52, 11.641], [3.577, 0.885, 6.06], [9.336, 0.976, 10.497], [5.094, 4.64, 12.078], [9.439, 8.459, 12.515], [8.545, 7.534, 8.446], [7.678, 5.503, 20.734], [9.068, 3.908, 18.001], [2.427, 6.622, 21.03], [2.422, 6.837, 18.762], [4.51, 9.682, 17.006], [9.429, 1.37, 21.032], [5.802, 7.841, 15.318], [7.676, 8.029, 20.542], [8.819, 5.092, 15.052], [4.177, 4.038, 22.13], [4.168, 2.782, 20.547], [5.927, 7.994, 22.493], [2.426, 1.373, 21.032], [2.192, 9.889, 15.136], [5.929, 6.62, 21.025], [4.176, 9.287, 22.128], [2.43, 5.188, 22.56], [9.717, 9.558, 15.261], [7.366, 9.461, 17.208], [0.674, 8.028, 20.544], [7.818, 7.951, 18.404], [2.552, 0.295, 16.968], [4.27, 2.71, 18.403], [5.93, 5.186, 22.554], [0.675, 2.779, 20.549], [2.568, 9.406, 18.577], [5.073, 3.507, 15.516], [5.928, 1.371, 21.03], [9.428, 2.743, 22.502], [2.424, 7.995, 22.5], [5.927, 10.435, 22.557], [2.428, 10.437, 22.558], [4.176, 0.256, 20.738], [7.676, 2.778, 20.546], [5.867, 5.308, 14.807], [9.734, 5.492, 17.037], [7.593, 2.53, 18.222], [0.493, 2.754, 18.406], [4.058, 8.041, 18.212], [0.792, 9.601, 17.058], [3.836, 1.972, 16.528], [0.677, 9.284, 22.129], [7.678, 9.283, 22.127], [9.428, 10.433, 22.558], [6.054, 3.494, 17.246], [0.955, 4.67, 18.113], [5.892, 7.283, 18.785], [9.354, 0.087, 17.027], [0.743, 4.606, 15.724], [7.678, 0.254, 20.74], [2.368, 5.476, 16.827], [7.365, 6.674, 14.828], [9.426, 7.992, 22.496], [0.761, 8.186, 18.482], [3.706, 4.485, 17.858], [7.679, 4.037, 22.127], [5.902, 1.585, 18.958], [9.426, 5.186, 22.556], [2.434, 1.763, 18.809], [0.678, 4.035, 22.133], [9.439, 9.243, 18.604], [5.926, 2.746, 22.498], [8.056, 1.509, 12.949], [0.678, 0.252, 20.739], [0.679, 5.501, 20.74], [2.426, 2.746, 22.504], [9.429, 6.62, 21.027], [4.169, 8.031, 20.544], [9.404, 1.482, 18.913], [4.176, 5.505, 20.739], [3.493, 4.824, 15.132], [9.561, 6.718, 18.836], [8.122, 1.567, 16.651], [6.005, 9.468, 16.042], [5.283, 7.011, 12.848], [4.278, 6.503, 14.511], [0.686, 7.122, 16.594], [0.375, 5.185, 12.907], [0.671, 1.511, 16.871], [10.283, 4.566, 14.326], [0.794, 8.789, 15.318], [8.099, 6.803, 16.726], [6.73, 10.444, 14.85]]}, "structure_after_r2SCAN": {"cell_angstrom": [10.5, 10.5, 28.0], "elements": "O O O O Si O O Si Si Si O O Si O O O O Si Si O O O O O Si Si O Si O O O O O Si Si Si O Si Si Si Si O O O O O O Si O O O O O O O O O O Si Si Si O O Si O O Si O O O Si O O O Hf O O Hf O O O Hf O O Hf O Hf Hf O O O O Hf Hf Hf O O O Hf Hf O O O O O O O Hf Hf Hf Hf O O Hf Hf O O O O Hf O O Hf Hf O Hf O Hf O O O Hf O O O O O O Hf O O O O O O Al O Ti O O O Al Ti O O", "tags": "01001011111001110110111010011010100000000111001001101010000100000110111021211212122221222112111221122222221111111222111112112112121212122222121111111111111", "positions_angstrom": [[6.782, 2.084, 7.68], [9.118, 8.222, 10.93], [2.41, 1.189, 8.477], [6.141, 0.869, 5.44], [1.361, 6.196, 12.406], [6.708, 7.78, 6.708], [6.016, -0.071, 12.265], [9.504, 0.896, 12.097], [0.199, 5.153, 9.95], [6.836, 0.56, 13.544], [2.504, 3.491, 12.124], [4.824, 8.987, 5.561], [7.979, 6.825, 7.126], [4.65, 2.076, 12.03], [4.581, 6.175, 10.063], [1.353, 6.048, 10.752], [10.348, 5.186, 8.362], [2.562, 0.35, 9.867], [8.427, 7.032, 10.073], [9.706, 1.882, 8.082], [1.723, 1.246, 10.93], [8.591, 7.379, 13.31], [9.25, 5.681, 10.457], [5.014, 4.557, 7.877], [5.211, 0.806, 11.216], [10.426, 5.354, 6.746], [1.465, 5.712, 6.294], [1.258, 2.705, 11.419], [2.046, 9.358, 9.556], [2.702, 5.34, 8.572], [0.531, 3.591, 10.302], [10.083, 3.88, 6.19], [10.565, 2.25, 12.576], [9.359, 0.531, 8.916], [7.016, 2.098, 6.067], [4.957, 0.007, 6.168], [5.346, 5.989, 5.618], [6.513, 0.741, 8.537], [1.21, 9.049, 8.2], [5.143, 7.518, 6.228], [9.977, 2.309, 6.536], [6.952, 6.632, 10.678], [9.955, 9.937, 12.562], [3.918, 6.459, 15.977], [9.336, 6.486, 6.251], [7.905, 10.429, 8.555], [3.997, 0.05, 10.502], [2.366, 6.455, 7.445], [0.948, 1.643, 6.201], [6.109, 1.826, 14.184], [6.173, 1.26, 10.008], [7.331, 5.355, 7.316], [0.634, 7.662, 12.74], [8.602, 1.874, 5.727], [3.953, 3.534, 10.006], [1.222, 7.476, 7.99], [6.362, 3.542, 5.667], [3.753, 7.246, 7.091], [2.174, 0.802, 6.881], [5.54, 6.195, 11.374], [5.979, 4.816, 6.596], [10.334, 9.829, 8.475], [5.356, 10.391, 7.766], [4.13, 4.898, 9.193], [1.809, 9.721, 6.853], [2.623, 6.407, 13.43], [4.068, 3.49, 11.624], [3.577, 0.885, 6.06], [9.433, 0.971, 10.488], [5.125, 4.667, 12.005], [9.624, 8.325, 12.503], [8.545, 7.534, 8.446], [8.149, 4.675, 20.313], [9.539, 3.11, 17.663], [2.897, 5.794, 20.609], [2.904, 6.007, 18.352], [4.968, 8.959, 16.736], [9.899, 0.543, 20.61], [6.272, 7.184, 15.144], [8.147, 7.202, 20.12], [9.056, 4.29, 14.74], [4.647, 3.211, 21.709], [4.639, 1.954, 20.126], [6.398, 7.167, 22.072], [2.897, 0.546, 20.611], [2.738, 9.209, 14.725], [6.399, 5.793, 20.604], [4.647, 8.46, 21.707], [2.9, 4.36, 22.139], [10.274, 8.848, 14.834], [7.865, 8.789, 16.859], [1.144, 7.201, 20.123], [8.3, 7.241, 18.023], [3.055, -0.482, 16.634], [4.753, 1.933, 18.007], [6.401, 4.359, 22.133], [1.146, 1.952, 20.128], [3.006, 8.6, 18.263], [5.368, 3.134, 15.362], [6.399, 0.543, 20.609], [9.898, 1.916, 22.081], [2.895, 7.168, 22.079], [6.398, 9.607, 22.136], [2.899, 9.609, 22.137], [4.647, -0.572, 20.317], [8.147, 1.951, 20.125], [6.192, 4.814, 14.494], [10.126, 4.679, 16.623], [8.061, 1.72, 17.794], [0.947, 1.958, 18.004], [4.519, 7.278, 17.888], [1.346, 8.757, 16.612], [4.292, 1.161, 16.22], [1.148, 8.456, 21.708], [8.148, 8.456, 21.706], [9.899, 9.606, 22.137], [6.533, 2.83, 17.004], [1.425, 3.855, 17.651], [6.373, 6.507, 18.377], [9.917, -0.668, 16.599], [1.029, 3.79, 15.248], [8.148, -0.574, 20.319], [2.665, 4.75, 16.304], [7.82, 6.033, 14.562], [9.897, 7.164, 22.075], [1.235, 7.365, 18.054], [4.161, 3.661, 17.121], [8.15, 3.209, 21.706], [6.359, 0.762, 18.521], [9.897, 4.358, 22.135], [2.897, 0.967, 18.43], [1.148, 3.208, 21.712], [9.97, 8.46, 18.169], [6.397, 1.919, 22.077], [8.176, 1.266, 12.88], [1.148, -0.575, 20.318], [1.15, 4.673, 20.319], [2.897, 1.918, 22.082], [9.9, 5.792, 20.606], [4.639, 7.203, 20.123], [9.875, 0.669, 18.501], [4.647, 4.677, 20.318], [3.799, 4.284, 14.606], [10.007, 5.923, 18.441], [8.662, 0.824, 16.208], [6.462, 8.834, 15.77], [5.244, 7.015, 12.716], [4.628, 6.051, 14.27], [1.11, 6.29, 16.203], [0.352, 5.012, 12.801], [1.131, 0.702, 16.486], [10.471, 3.737, 13.87], [1.408, 8.045, 14.818], [8.609, 6.122, 16.364], [7.024, 9.842, 14.522]]}, "run_times": ["melt and quench of 2 cells with the learned potential PET-MAD, 64 runs (155 atoms): 1,878 to 4,129 s each on 4 vCPUs (AMD EPYC, Intel Xeon).", "r²SCAN relaxation, 128 runs (155 atoms): 105 to 705 s each on 16 vCPUs (AMD EPYC, Intel Xeon).", "HSE06 single point, 4 runs (155 atoms): 358 to 824 s each on 16 vCPUs (AMD EPYC, Intel Xeon)."]}